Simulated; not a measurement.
{"formula": "ScMnCu4In2", "space_group": "P4/mmm", "property": "orbital make-up of the electronic states", "method": {"name": "r²SCAN, with Löwdin's projections of the states", "program": "our DFT code", "known_error": "In our tests on 61 crystals, our DFT code and VASP agreed within 0.05 eV on a centre and 1 point on a share nine times in ten, but another choice of orbitals often changes a share by 10 to 60% of itself, and typically moves a centre by 0.1 eV, or by 0.3 for an early metal's d and 0.7 for a metal's p."}, "notes": ["Our DFT code projects the states on free atoms' orbitals, made orthogonal by Löwdin's method, and our own script averages over energy, so counts and shares are approximate.", "A shell's centre is the mean energy of the middle 80% of its filled states, over all its element's atoms, and its marks are the means around their 10% and 90% points. Its count includes its share of the bonds, so a formally empty shell has one too.", "Energies are from the Fermi level, and states are counted down to −12 eV, or −17 for Sc 3d, In 5s and In 5p. A shell may have gaps between its marks, so its centre is a mean and needn't be a level. Weight in a distant band can pull a mark far out, and the centre too.", "Densities of states are of both spins, and are converged to about 5%, except beside narrow peaks and in dips. Those at the Fermi level are averaged over about 0.1 eV, so beside a steep edge they take in its tail.", "The rest of the states lies in shells that aren't named, such as most elements' outer s, or in no orbital, as between the atoms. Most metals' empty p shells aren't projected on, so their neighbours' counts and shares take in part of that weight.", "The d shell of Sc is wide enough to take in part of the neighbours' states, so its weight in the filled states and at the Fermi level can be too high.", "These states are calculated without spin–orbit coupling, which would split In 5p.", "The remaining notes are on the crystal's structure and ground state.", "r²SCAN can give a metal moments that are too large, or that the real one lacks, and can choose the wrong order."], "values": {"filled_shells": {"Sc 3d": {"electrons_per_atom": 2.0, "centre_eV": -2.14, "lower_mark_eV": -5.5, "upper_mark_eV": -0.3}, "Mn 3d": {"electrons_per_atom": 5.6, "centre_eV": -3.28, "lower_mark_eV": -4.7, "upper_mark_eV": -1.4}, "Cu 3d": {"electrons_per_atom": 9.7, "centre_eV": -3.36, "lower_mark_eV": -4.2, "upper_mark_eV": -2.5}, "In 5s": {"electrons_per_atom": 1.3, "centre_eV": -6.51, "lower_mark_eV": -8.7, "upper_mark_eV": -1.9}, "In 5p": {"electrons_per_atom": 3.0, "centre_eV": -3.19, "lower_mark_eV": -6.2, "upper_mark_eV": -0.7}}, "states_at_the_fermi_level_per_eV_per_atom": 0.32, "mean_states_per_eV_per_atom_in_ranges_from_the_fermi_level": {"−1.5 to 0 eV": 0.42, "−0.3 to 0 eV": 0.34, "0 to 0.3 eV": 0.3, "0 to 1.5 eV": 0.35}, "shares_at_the_fermi_level_percent": {"Sc 3d": 29, "In 5p": 23, "Mn 3d": 17, "Cu 3d": 12, "In 5s": 2, "the rest": 17}, "states_at_the_fermi_level_per_eV_per_atom_of_its_element": {"Sc 3d": 0.73, "Mn 3d": 0.44, "Cu 3d": 0.074, "In 5s": 0.028, "In 5p": 0.29}}, "structure": {"cell": {"a": 4.452, "c": 6.247}, "sites": [["Sc", "1a", 0, 0, 0], ["Mn", "1d", 0.5, 0.5, 0.5], ["Cu", "4i", 0, 0.5, 0.2616], ["In", "1b", 0, 0, 0.5], ["In", "1c", 0.5, 0.5, 0]], "relaxed_in": "r²SCAN", "starting_structure": "a calculated one from the Open Quantum Materials Database"}, "ground_state": {"method": "r²SCAN", "program": "our DFT code", "energy_above_hull_meV_per_atom": 70, "magnetic_order": "ferromagnetic"}, "notes_on_the_results": {"notes": ["Within 1.5 eV of the Fermi level the density of states, per eV and atom and averaged over about 0.1 eV, is highest (0.54) at the upper end of that range. Within 1.5 eV of the Fermi level it is lowest (0.27) at +0.45 eV."]}, "run_times": {"this_property": ["Our DFT code, r²SCAN single point with density of states, 2 runs (8 atoms, 2,475-point k-mesh for the density of states, spin-polarised): 32 s (384 k-points) and 41 s (1,296 k-points) on 16 vCPUs (AMD EPYC)."]}}